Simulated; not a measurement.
{"formula": "LaPO4", "space_group": "P2_1/c", "property": "relaxed structure and ground state", "method": {"name": "r²SCAN0", "program": "dft", "in_general": "The crystal is relaxed with density functional theory in a plane-wave PAW code, using r²SCAN0, a hybrid of r²SCAN with a quarter of exact exchange, with spin. DFT starts from a learned potential's guess (PET-MAD or PET-OMat) where that lies near the starting structure, and from the starting structure too where the guess goes far. A few collinear magnetic orders are tried wherever a moment survives, and the relaxation keeps the starting symmetry unless such an order lowers it. All this is at 0 K, for perfectly ordered crystals, without zero-point energy, spin–orbit coupling, a Hubbard U or long-range dispersion forces. Here r²SCAN relaxes each crystal first and searches its magnetic orders. r²SCAN0 then relaxes it again on a coarser k-mesh, and its energy is corrected to the usual mesh by the change that r²SCAN shows between the two. In HSE06, where we tested it, that leaves an error of about 2 meV per atom in an insulator, and up to 20 in a metal. Where both functionals give a crystal no moments and a gap of over 0.15 eV, and r²SCAN shows that the coarser mesh displaces its structure, that is corrected in the same way."}, "values": {"volume_Å3_per_atom": 12.69, "density_g_per_cm3": 5.1, "formation_energy_eV_per_atom": -3.397, "band_gap_eV": 8.73, "least_direct_gap_eV": 8.85, "magnetic_order": "none"}, "structure": {"cell": {"a": 6.485, "b": 7.067, "c": 8.261, "beta": 126.42}, "sites": [["La", "4e", 0.1821, 0.1599, 0.2827], ["P", "4e", 0.3073, 0.6637, 0.1951], ["O", "4e", 0.1172, 0.6701, 0.6195], ["O", "4e", 0.1959, 0.5079, 0.2502], ["O", "4e", 0.3285, 0.6073, 0.0267], ["O", "4e", 0.4203, 0.2153, 0.1298]], "relaxed_in": "r²SCAN0", "starting_structure": "a measured one from the Crystallography Open Database", "before_relaxation": {"space_group": "P2_1/c", "cell": {"a": 6.503, "b": 7.071, "c": 8.28, "beta": 126.59}, "sites": [["La", "4e", 0.1809, 0.1603, 0.2815], ["P", "4e", 0.3074, 0.6639, 0.1953], ["O", "4e", 0.1165, 0.6685, 0.6201], ["O", "4e", 0.1974, 0.5077, 0.2497], ["O", "4e", 0.327, 0.6071, 0.0252], ["O", "4e", 0.4176, 0.2168, 0.1277]]}}, "measured": ["Measured at an unlisted temperature: a = 6.503 Å, b = 7.071 Å, c = 8.280 Å and β = 126.59° (Ni et al., American Mineralogist 80, 21, 1995; COD 9001647). The relaxed volume is 0.3% smaller. In the measured cell, the relaxed fractional coordinates put every atom within 0.02 Å of its measured place."], "notes_on_the_results": {"notes": ["Relaxed LaPO₄: space group P2_1/c, 24 atoms in the primitive cell, 12.69 Å³ per atom, 5.10 g/cm³", "Neighbours: La has 9 O at 2.47 to 2.78 Å [1 more O at 3.19 Å]. P has 4 O (1 at 1.52, 2 at 1.53 and 1 at 1.54 Å). O1 has 1 P at 1.54 Å and 3 La (1 at 2.60, 1 at 2.68 and 1 at 2.78 Å). O2 has 1 P at 1.53 Å and 2 La at 2.48 and 2.54 Å. O3 has 1 P at 1.53 Å and 2 La at 2.50 and 2.60 Å. O4 has 1 P at 1.52 Å and 2 La at 2.47 and 2.54 Å.", "Formation energy: −3.397 eV per atom, from double hcp La (space group P6_3/mmc), black P (space group Cmce; measured enthalpies start from red P or else from white P, which lies higher) and O₂ molecules.", "Magnetism: no moments.", "r²SCAN had relaxed the crystal to 12.86 Å³ per atom.", "Band gap (r²SCAN0): 8.73 eV, indirect, from the zone-boundary point k = (0.5, 0, 0) to Γ. The least direct gap is 8.85 eV, at Γ. On this structure r²SCAN's gap is 5.43 eV, from the zone-boundary point k = (0.5, 0, 0) to a point near k = (0.32, 0, −0.38), and its least direct gap is 5.45 eV. Here k is in the reciprocal axes of the conventional cell."]}, "run_times": {"this_calculation": ["r²SCAN single point, 3 runs (24 atoms): from 9 s (126 k-points) to 12 s (36 k-points, spin-polarised) on 16 vCPUs, summing to 31 s.", "r²SCAN single point (24 atoms, 12 k-points): 5 s on 4 vCPUs (Intel Xeon).", "r²SCAN relaxation (24 atoms, 36 k-points, 6 steps): 25 s on 16 vCPUs (Intel Xeon).", "r²SCAN0 relaxation (24 atoms, 12 k-points, 6 steps): 3.0 min on 16 vCPUs (Intel Xeon).", "r²SCAN single point with band energies, 2 runs (24 atoms, 36 k-points): 17 s (bands at 100 k-points) and 30 s (bands at 28 k-points) on 16 vCPUs (Intel Xeon).", "r²SCAN0 single point with band energies (24 atoms, 3×3×3 k-mesh, bands at 2 k-points): 84 s on 16 vCPUs (Intel Xeon).", "Together these used 99 vCPU-minutes."]}}